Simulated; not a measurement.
{"formula": "Fe3Ge", "space_group": "Pm-3m", "property": "orbital make-up of the electronic states", "method": {"name": "r²SCAN, with Löwdin's projections of the states", "program": "our DFT code", "known_error": "In our tests on 61 crystals, our DFT code and VASP agreed within 0.05 eV on a centre and 1 point on a share nine times in ten, but another choice of orbitals often changes a share by 10 to 60% of itself, and typically moves a centre by 0.1 eV, or by 0.3 for an early metal's d and 0.7 for a metal's p."}, "notes": ["Our DFT code projects the states on free atoms' orbitals, made orthogonal by Löwdin's method, and our own script averages over energy, so counts and shares are approximate.", "A shell's centre is the mean energy of the middle 80% of its filled states, over all its element's atoms, and its marks are the means around their 10% and 90% points. Its count includes its share of the bonds, so a formally empty shell has one too.", "Energies are from the Fermi level, and states are counted down to −12 eV, or −17 for Ge 4s and Ge 4p. A shell may have gaps between its marks, so its centre is a mean and needn't be a level. Weight in a distant band can pull a mark far out, and the centre too.", "Densities of states are of both spins, and are converged to about 5%, except beside narrow peaks and in dips. Those at the Fermi level are averaged over about 0.1 eV, so beside a steep edge they take in its tail.", "The rest of the states lies in shells that aren't named, such as most elements' outer s, or in no orbital, as between the atoms. Most metals' empty p shells aren't projected on, so their neighbours' counts and shares take in part of that weight.", "The remaining notes are on the crystal's structure and ground state.", "r²SCAN can give a metal moments that are too large, or that the real one lacks, and can choose the wrong order."], "caution": "The crystal's structure or ground state is in some doubt; see the notes after the results.", "values": {"filled_shells": {"Fe 3d": {"electrons_per_atom": 6.8, "centre_eV": -2.87, "lower_mark_eV": -5.0, "upper_mark_eV": -1.0}, "Ge 4s": {"electrons_per_atom": 1.5, "centre_eV": -9.94, "lower_mark_eV": -11.6, "upper_mark_eV": -4.0}, "Ge 4p": {"electrons_per_atom": 3.3, "centre_eV": -4.58, "lower_mark_eV": -6.9, "upper_mark_eV": -1.2}}, "states_at_the_fermi_level_per_eV_per_atom": 0.35, "mean_states_per_eV_per_atom_in_ranges_from_the_fermi_level": {"−1.5 to 0 eV": 0.74, "−0.3 to 0 eV": 0.42, "0 to 0.3 eV": 0.4, "0 to 1.5 eV": 0.79}, "shares_at_the_fermi_level_percent": {"Fe 3d": 65, "Ge 4p": 23, "Ge 4s": 3, "the rest": 10}, "states_at_the_fermi_level_per_eV_per_atom_of_its_element": {"Fe 3d": 0.3, "Ge 4s": 0.044, "Ge 4p": 0.31}}, "structure": {"cell": {"a": 3.663}, "sites": [["Fe", "3c", 0, 0.5, 0.5], ["Ge", "1a", 0, 0, 0]], "relaxed_in": "r²SCAN", "starting_structure": "a calculated one from the Materials Project"}, "ground_state": {"method": "r²SCAN", "program": "our DFT code", "energy_above_hull_meV_per_atom": 0, "magnetic_order": "ferromagnetic"}, "notes_on_the_results": {"notes": ["Within 1.5 eV of the Fermi level the density of states, per eV and atom and averaged over about 0.1 eV, is highest (1.32) at +1.45 eV. Within 1.5 eV of the Fermi level it is lowest (0.33) at +0.05 eV.", "The remaining notes are on the crystal's structure and ground state.", "Only estimates put some other structures of this formula higher, so one may still be lower. They rest partly on a stored DFT result in our DFT code's r²SCAN, and partly on a structure that a learned potential relaxed, and DFT didn't."]}, "run_times": {"this_property": ["Our DFT code, r²SCAN single point with density of states (4 atoms, 10×10×10 k-mesh, 18×18×18 k-mesh for the density of states, spin-polarised): 27 s on 4 vCPUs (AMD EPYC)."]}}